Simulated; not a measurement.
{"formula": "Bi25FeO40", "space_group": "P23", "property": "Bader charges", "method": {"name": "r²SCAN+U (U = 2.5 eV on Fe), with Bader's analysis of the density", "program": "our DFT code", "known_error": "In our tests on over 100 crystals, our DFT code's and VASP's mean charges of an element differed by 0.01 e in the median, and by about 0.3 e at most, in perchlorates, where our DFT code's match a calculation with all the electrons."}, "notes": ["Sites are numbered by element in the order of the structure's list, and are given only where an element's atoms differ by 0.05 e or more.", "A Bader charge is not an oxidation state: in a salt it's usually smaller, and in an alloy it also counts how the atoms share the space.", "Our own script averages the atoms' charges, and gives any maximum of the density on a bond between two like atoms of a non-metal or metalloid to those atoms.", "The values leave out spin–orbit coupling.", "The remaining notes are on the crystal's structure and ground state.", "In our tests on oxides, the gap in r²SCAN with a U missed measured ones by 0.5 eV on average, and was about as often too wide as too narrow.", "r²SCAN+U can choose the wrong magnetic order, or give one to a crystal that really has none."], "caution": "The crystal's structure or ground state is in some doubt; see the notes after the results.", "structure": {"cell": {"a": 10.254}, "sites": [["Bi", "1a", 0, 0, 0], ["Bi", "12j", 0.0165, 0.1799, 0.3239], ["Bi", "12j", 0.1849, 0.4857, 0.6733], ["Fe", "1b", 0.5, 0.5, 0.5], ["O", "4e", 0.1854, 0.1854, 0.1854], ["O", "4e", 0.3926, 0.3926, 0.3926], ["O", "4e", 0.6925, 0.6925, 0.6925], ["O", "4e", 0.8875, 0.8875, 0.8875], ["O", "12j", 0.0113, 0.3676, 0.7428], ["O", "12j", 0.1356, 0.2493, 0.4873]], "relaxed_in": "r²SCAN+U (U = 2.5 eV on Fe)", "starting_structure": "a calculated one from the Materials Project"}, "values": {"mean_charges_e": {"Bi": 1.9, "Fe": 1.76, "O": -1.23}, "charges_of_unlike_sites_e": {"Bi1": 2.36, "Bi2": 1.88, "Bi3": 1.89, "O1": -1.26, "O2": -1.3, "O3": -1.24, "O4": -1.16, "O5": -1.23, "O6": -1.24}, "mean_basin_volumes_Å3": {"Bi": 19.8, "Fe": 9.4, "O": 14.4}}, "ground_state": {"method": "r²SCAN+U", "program": "our DFT code", "energy_above_hull_meV_per_atom": 12, "magnetic_order": "ferromagnetic", "kind_of_order_is_decided_in_this_method": false}, "notes_on_the_results": {"notes": ["The remaining notes are on the crystal's structure and ground state.", "The magnetic order is undecided, since the lowest states are too close to rank with confidence. The spins lie 10.3 Å or more apart and hardly couple, so they would be paramagnetic at all but the lowest temperatures."]}, "run_times": {"this_property": ["Our DFT code, r²SCAN+U single point with Bader charges (66 atoms, 4×4×4 k-mesh, spin-polarised): 4.8 min on 16 vCPUs (AMD EPYC)."]}}